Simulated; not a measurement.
{"formula": "Tm2CuB4O10", "space_group": "P2_1/c", "property": "band gap and magnetic moments under pressure", "method": {"name": "r²SCAN, from cells of slightly less and more volume with the shape and atoms relaxed, at 0 K", "program": "our DFT code", "known_error": "In our tests of r²SCAN on nine mostly stiff crystals without moments, the gap's dE/d ln V was on average 1.0 eV from the measured one and its dE/dP 7 meV per GPa, though a soft crystal's error per GPa can be many times that, and those tests say nothing of a magnet's slopes; none of those tests used our PAW files with 4f in the core."}, "notes": ["With 4f held in the core, the band edges are those of the other electrons, and the real crystal may have a 4f level between them.", "The remaining notes are on the crystal's structure and ground state.", "Tm is calculated as trivalent, with its 4f electrons held in the core, so their moment and levels are left out. Its PAW file is pslibrary's, regenerated with an added f projector that was set by agreement with VASP.", "Tm's empty 4f level may really lie below the conduction band, and narrow the gap.", "r²SCAN can choose the wrong magnetic order, or give one to a crystal that really has none."], "caution": "The crystal's structure or ground state is in some doubt; see the notes after the results.", "structure": {"cell": {"a": 4.524, "b": 7.174, "c": 9.255, "beta": 90.26}, "sites": [["Tm", "4e", 0.0021, 0.1031, 0.6652], ["Cu", "2a", 0, 0, 0], ["B", "4e", 0.463, 0.7306, 0.0799], ["B", "4e", 0.4695, 0.0977, 0.163], ["O", "4e", 0.214, 0.5899, 0.3338], ["O", "4e", 0.2306, 0.6089, 0.0406], ["O", "4e", 0.3215, 0.5894, 0.6384], ["O", "4e", 0.3373, 0.1641, 0.3014], ["O", "4e", 0.3539, 0.222, 0.048]], "relaxed_in": "r²SCAN", "starting_structure": "a measured one from the Crystallography Open Database"}, "values": {"gap_slope_with_pressure_meV_per_GPa": -7.4, "gap_slope_with_log_volume_eV": 1.54, "least_direct_gap_slope_with_log_volume_eV": 1.37, "log_moment_slope_with_log_volume": 0.1, "hydrostatic_bulk_modulus_GPa": 208}, "ground_state": {"method": "r²SCAN", "program": "our DFT code", "energy_above_hull_meV_per_atom": 1, "band_gap_eV": 1.37, "magnetic_order_without_4f_moments": "ferromagnetic", "kind_of_order_is_decided_in_this_method": false}, "notes_on_the_results": {"notes": ["With 2% less and more volume (steps of 0.02 in ln V), and the shape and atoms relaxed, in the same magnetic order, the pressure changes by +4.36 and −3.98 GPa, which is a bulk modulus of 208 GPa. Each 1% of volume changes a by 0.37%, b by 0.37% and c by 0.25%, and the angles too.", "The r²SCAN gap changes by −32 meV when squeezed and by +30 meV when stretched, so dE/d ln V is 1.54 eV and dE/dP is −7.4 meV per GPa.", "The least direct gap changes by −29 meV when squeezed and by +26 meV when stretched, so its dE/d ln V is 1.37 eV and its dE/dP is −6.6 meV per GPa.", "The integral of the spin density's size, which is 0.07 μB per atom, changes by −0.19% when squeezed and by +0.19% when stretched, so d ln m/d ln V is 0.10. The net moment doesn't change.", "The remaining notes are on the crystal's structure and ground state.", "The magnetic order is undecided, since the lowest states are too close to rank with confidence.", "The gap depends on the order: in r²SCAN and on the same k-points, another state, with opposed spins and no net moment, has a gap that is 0.06 eV wider.", "Without a U, the gap in r²SCAN of a compound with moments on an open d shell can be several times too narrow."]}, "run_times": {"this_property": ["Our DFT code, r²SCAN relaxation in a fixed cell, 7 runs (34 atoms, 120 k-points, spin-polarised): from 35 s (2 steps) to 74 s (5 steps) on 16 vCPUs (AMD EPYC), summing to 7.0 min.", "Our DFT code, r²SCAN single point with band energies, 3 runs (34 atoms, 120 k-points, spin-polarised): from 31 s (bands at 46 k-points) to 36 s (bands at 47 k-points) on 16 vCPUs (AMD EPYC), summing to 99 s.", "Together these used 2.3 vCPU-hours."]}}